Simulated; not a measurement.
{"formula": "Zn8GaAl2", "space_group": "C2/m", "property": "relaxed structure and formation energy", "method": {"name": "r²SCAN", "program": "dft", "known_error": "On alloys and other crystals with few anions or none in our tests, it missed measured formation enthalpies by 0.05 eV per atom and volumes by 1.5% on average. Its competing phases and elements may have used any of our builds. Put on one zero, their energies agreed within 0.13 meV per atom in nine of ten, but about one magnetic run in fifty ended in another state."}, "notes": ["A learned potential took the relaxation's first steps, and DFT finished it. No distortion of lower symmetry was looked for, except any that an order of spins or orbitals brings, so the crystal may be unstable against one.", "The hull is built from a list of measured and predicted phases of these elements, in the same method. Most of those were relaxed by a learned potential and then loosely by DFT, which in a few left the potential's cell as it was.", "The states at the Fermi level are averaged over about 0.1 eV.", "A label such as Zn1 counts that element's sites, in the structure's order.", "The formation energy is relative to hcp Zn, α-Ga and fcc Al.", "Our list of phases has no other structure of this formula, so none was compared."], "structure": {"cell": {"a": 14.247, "b": 3.902, "c": 6.176, "beta": 106.28}, "sites": [["Zn", "4i", 0.0905, 0, 0.4573], ["Zn", "4i", 0.1822, 0, 0.9089], ["Zn", "4i", 0.3632, 0, 0.8197], ["Zn", "4i", 0.4545, 0, 0.2763], ["Ga", "2a", 0, 0, 0], ["Al", "4i", 0.2733, 0, 0.3617]], "relaxed_in": "r²SCAN", "before_relaxation": {"source": "a calculated one from the Alexandria database", "space_group": "C2/m", "cell": {"a": 14.306, "b": 3.917, "c": 6.363, "beta": 104.46}, "sites": [["Zn", "4i", 0.0908, 0, 0.4596], ["Zn", "4i", 0.1826, 0, 0.9099], ["Zn", "4i", 0.3627, 0, 0.816], ["Zn", "4i", 0.4554, 0, 0.2772], ["Ga", "2a", 0, 0, 0], ["Al", "4i", 0.273, 0, 0.3609]]}}, "values": {"formation_energy_eV_per_atom": 0.046, "energy_above_hull_meV_per_atom": 46, "cohesive_energy_eV_per_atom": 1.94, "band_gap_eV": 0.0, "states_at_fermi_level_per_eV_per_atom": 0.28, "unenhanced_sommerfeld_coefficient_mJ_per_K2_per_mol_of_atoms": 0.66, "density_g_per_cm3": 6.52, "volume_Å3_per_atom": 14.98, "magnetic_order": "none", "dimensions_of_bonding": 3, "is_polar": false, "nearest_neighbours_Å": {"Zn–Zn": 2.7, "Zn–Al": 2.73, "Zn–Ga": 2.76}, "neighbours": {"Zn1": "8 Zn at 2.73 to 2.79 Å, 1 Ga at 2.76 Å and 3 Al (2 at 2.76 and 1 at 2.83 Å) [cuboctahedron]", "Zn2": "8 Zn at 2.73 to 2.78 Å, 3 Al (1 at 2.73 and 2 at 2.76 Å) and 1 Ga at 2.81 Å [cuboctahedron]", "Zn3": "7 Zn at 2.75 to 2.82 Å, 3 Al at 2.76 Å and 2 Ga at 2.76 Å [cuboctahedron]", "Zn4": "9 Zn at 2.70 to 2.82 Å, 1 Al at 2.78 Å and 2 Ga at 2.79 Å [cuboctahedron]", "Ga": "12 Zn (6 at 2.76, 4 at 2.79 and 2 at 2.81 Å) [cuboctahedron]", "Al": "10 Zn at 2.73 to 2.83 Å and 2 Al at 2.79 Å [cuboctahedron]"}, "shortest_distances_of_other_pairs_Å": {"Ga–Ga": 3.9, "Ga–Al": 3.91}, "lowest_mixture_of_other_formulas": [{"formula": "Zn", "share_of_atoms": 0.727}, {"formula": "Al", "share_of_atoms": 0.182}, {"formula": "Ga", "share_of_atoms": 0.091}], "energy_above_that_mixture_meV_per_atom": 46}, "notes_on_the_results": {"notes": ["The relaxed crystal is itself among the listed phases, one from Alexandria.", "No lower state came from starting with parallel spins."]}, "run_times": {"relaxation_and_ground_state": ["The learned potential PET-MAD, first guess at the structure, which DFT may not use (11 atoms): 24 s on 4 vCPUs (Intel Xeon).", "r²SCAN single point, 5 runs (11 atoms): from 8 s (72 k-points, spin-polarised) to 24 s (600 k-points) on 4 vCPUs, summing to 74 s.", "r²SCAN relaxation, 2 runs (11 atoms): 22 s (225 k-points, 8 steps) and 48 s (600 k-points, 6 steps) on 4 vCPUs.", "r²SCAN single point with band energies (11 atoms, 336 k-points, bands at 372 k-points): 11 s on 16 vCPUs (AMD EPYC).", "Together these used 14 vCPU-minutes."]}}